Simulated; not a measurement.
{"material": "amorphous Al₆₂Hf₃₈ oxynitride with 12% N", "family": "amorphous high-κ oxides", "design": {"base": "Hf", "second": "Al", "second_percent": 62, "third": null, "third_percent": 0, "fourth": null, "fourth_percent": 0, "nitrogen": 12}, "nominal_atomic_percent": {"Al": 23.9, "Hf": 14.65, "N": 7.37, "O": 54.08}, "method": "One cell of this glass, which learned potentials quenched from the melt and DFT then relaxed. One cell's values scatter about the glass's. Springs kept the hot anions from pairing. So fast a quench leaves more disorder than a real glass has, and the composition may really crystallise or unmix. VASP then calculated the cells in r²SCAN+rVV10 at one k-point, without spin. A cell counts as relaxed if no force is over 0.15 eV/Å. A learned potential proposes how the ions follow a strain or a field, and directions in which it slides are pinned. That can leave one cell's modulus a fifth too high. The moduli are Voigt's averages, an upper bound. Neighbours are counted within 1.32 times the cation's usual distance to its three nearest anions, and their means are over the cations. The mean bond length averages each kind of bond's median. The formation energy is from the elements' crystals and molecules, whose runs had their own cutoff and k-meshes, with no correction. The electrons' responses are plain r²SCAN's. The spectrum is of independent electrons on a finer mesh, with the empty bands raised by HSE06's shift. Tauc's line is fitted where α is 30,000 to 200,000 per cm, and no gap is given where it ends well below the cells' lowest transitions. The index is at 633 nm, from ε∞ in a finite field, with that spectrum's dispersion.", "check_against_measurements": {"summary": "Against measurements on dense films and bulk glasses of oxides and oxynitrides, this method's mean error, and its root-mean-square error in a change, were: density 1% low and 5% (45 cases); Young's modulus 18% low and 21% (29 cases); index 1% high and 3% (34 cases); dielectric constant κ 3% low and 37% (76 cases); Tauc gap 13% low and 23% (31 cases, and 1 with no value). Over amorphous materials of all sorts, they were 1% high and 2% for 50 bond lengths, and 1% high and 13% for 53 coordination numbers. No formation energy or thermal conductivity was compared.", "properties": {"density": {"bar": "met", "least_change_taken_as_resolved": "12%"}, "Young's modulus": {"bar": "missed, with an error in a change of 21% (23% among films), against a bar of 11% and 64% for predicting no change", "least_change_taken_as_resolved": "26%"}, "refractive index": {"bar": "missed, with an error in a change of 4.1% among films, against a bar of 3.5% and 19% for predicting no change", "least_change_taken_as_resolved": "7%"}, "dielectric constant κ": {"bar": "missed, with an error in a change of 37% (45% among films), against a bar of 15% and 90% for predicting no change", "least_change_taken_as_resolved": "57%"}, "Tauc gap": {"bar": "missed, with an error in a change of 23%, against a bar of 9% and 39% for predicting no change", "least_change_taken_as_resolved": "26%"}, "mean bond length": {"bar": "missed, with an error in a change of 2.7% among films, against a bar of 2% and 22% for predicting no change", "least_change_taken_as_resolved": "4%"}, "mean coordination number": {"bar": "missed, with an error in a change of 13% (15% among films), against a bar of 10% and 69% for predicting no change", "least_change_taken_as_resolved": "17%"}}}, "atoms_in_the_cell": {"Al": 23, "Hf": 14, "N": 7, "O": 52}, "density_g_per_cm3": 6.018, "youngs_modulus_gpa": 158.12, "mean_coordination": 5.081, "mean_bond_length_angstrom": 1.943, "formation_energy_ev_per_atom": -3.168, "bulk_modulus_gpa": 137.824, "shear_modulus_gpa": 60.407, "failures": [], "structure_from_the_learned_potential": {"cubic_cell_side_angstrom": 10.396, "positions_angstrom": {"Al": [[7.075, 7.185, 10.376], [7.218, 5.668, 4.933], [2.935, 1.847, 2.789], [0.749, 7.619, 6.828], [3.092, 4.89, 3.772], [7.682, 1.746, 8.548], [8.882, 9.216, 8.11], [5.047, 1.172, 4.663], [10.016, 4.93, 4.029], [6.79, 6.884, 7.397], [1.242, 4.002, 1.465], [3.834, 3.384, 9.768], [9.59, 1.018, 6.184], [1.158, 7.696, 3.963], [1.498, 10.162, 8.208], [8.565, 9.793, 0.438], [10.173, 7.18, 1.714], [0.825, 0.881, 0.482], [5.59, 6.355, 2.588], [2.203, 5.979, 10.389], [2.318, 0.115, 5.535], [8.669, 8.587, 5.158], [0.16, 2.682, 8.821]], "Hf": [[9.447, 6.279, 9.325], [8.358, 0.946, 2.953], [2.591, 9.061, 1.322], [5.804, 3.436, 2.48], [5.167, 0.581, 0.228], [2.224, 5.009, 6.992], [8.95, 3.811, 0.843], [6.68, 4.486, 9.318], [4.195, 7.479, 8.875], [4.994, 10.113, 7.479], [3.915, 7.986, 5.36], [5.135, 3.556, 6.443], [9.535, 4.29, 6.893], [6.054, 9.223, 3.007]], "N": [[7.954, 5.512, 0.29], [3.023, 9.847, 7.166], [5.209, 8.032, 7.087], [7.939, 7.804, 8.726], [5.761, 6.341, 9.222], [9.147, 2.263, 7.46], [0.492, 5.888, 0.605]], "O": [[5.36, 3.755, 0.277], [2.497, 6.529, 3.822], [9.715, 4.23, 9.193], [0.857, 0.53, 6.4], [7.802, 2.701, 10.039], [2.625, 6.187, 8.705], [8.096, 9.23, 3.616], [2.29, 3.525, 2.878], [8.975, 8.049, 0.702], [2.613, 4.282, 0.293], [0.922, 1.166, 9.09], [8.601, 4.594, 5.08], [4.556, 9.367, 9.533], [1.647, 9.62, 10.135], [8.711, 0.131, 9.24], [6.847, 5.324, 3.246], [2.337, 9.047, 4.497], [6.248, 0.688, 8.846], [4.987, 9.728, 4.887], [10.391, 8.118, 5.322], [0.685, 4.741, 5.419], [2.357, 7.072, 6.394], [6.555, 3.135, 7.829], [6.008, 5.381, 6.178], [3.236, 7.303, 0.533], [3.452, 4.488, 5.469], [1.996, 0.758, 1.817], [5.399, 3.012, 4.411], [4.54, 1.951, 2.025], [1.115, 3.543, 7.629], [10.047, 6.574, 3.37], [3.192, 1.27, 4.443], [3.864, 3.941, 8.027], [7.038, 10.235, 1.242], [3.766, 1.662, 9.809], [9.668, 0.422, 1.376], [7.731, 2.795, 2.227], [0.174, 6.117, 7.563], [9.355, 1.391, 4.507], [5.159, 1.458, 6.402], [0.4, 2.726, 0.46], [4.45, 9.738, 1.83], [8.598, 9.855, 6.46], [4.436, 5.041, 2.586], [10.153, 4.019, 2.546], [5.212, 7.481, 3.859], [0.987, 8.365, 2.291], [6.243, 7.58, 1.515], [0.258, 8.795, 8.039], [8.022, 5.421, 7.808], [7.676, 7.238, 5.682], [6.427, 0.816, 3.57]]}}, "structure_relaxed_by_dft": {"cubic_cell_side_angstrom": 10.377, "positions_angstrom": {"Al": [[7.04, 7.168, 10.34], [7.207, 5.658, 4.914], [2.923, 1.851, 2.789], [0.758, 7.608, 6.827], [3.092, 4.886, 3.76], [7.673, 1.738, 8.532], [8.856, 9.204, 8.089], [5.039, 1.169, 4.64], [9.996, 4.904, 4.037], [6.77, 6.869, 7.366], [1.233, 4.005, 1.46], [3.818, 3.363, 9.746], [9.58, 1.021, 6.168], [1.158, 7.684, 3.965], [1.497, 10.145, 8.198], [8.549, 9.774, 0.434], [10.144, 7.165, 1.729], [0.824, 0.874, 0.478], [5.585, 6.346, 2.565], [2.203, 5.968, 0.008], [2.315, 0.117, 5.53], [8.663, 8.573, 5.137], [0.147, 2.677, 8.821]], "Hf": [[9.434, 6.291, 9.319], [8.348, 0.951, 2.941], [2.58, 9.054, 1.346], [5.796, 3.435, 2.456], [5.16, 0.588, 0.242], [2.22, 4.992, 6.983], [8.929, 3.82, 0.843], [6.66, 4.475, 9.277], [4.171, 7.475, 8.858], [4.986, 10.096, 7.474], [3.919, 7.966, 5.338], [5.123, 3.538, 6.414], [9.517, 4.286, 6.898], [6.049, 9.205, 3.004]], "N": [[7.925, 5.511, 0.283], [3.02, 9.819, 7.158], [5.2, 8.01, 7.068], [7.908, 7.796, 8.707], [5.733, 6.326, 9.201], [9.135, 2.261, 7.446], [0.494, 5.856, 0.637]], "O": [[5.356, 3.706, 0.268], [2.503, 6.526, 3.823], [9.688, 4.242, 9.17], [0.853, 0.512, 6.397], [7.802, 2.703, 10.012], [2.606, 6.171, 8.701], [8.096, 9.217, 3.598], [2.282, 3.528, 2.875], [8.988, 8.033, 0.675], [2.613, 4.269, 0.295], [0.899, 1.154, 9.076], [8.58, 4.577, 5.083], [4.557, 9.352, 9.52], [1.649, 9.589, 10.119], [8.679, 0.137, 9.219], [6.84, 5.309, 3.224], [2.341, 9.039, 4.476], [6.231, 0.701, 8.835], [4.982, 9.708, 4.869], [0.007, 8.109, 5.32], [0.687, 4.727, 5.425], [2.364, 7.063, 6.392], [6.55, 3.119, 7.792], [6.0, 5.372, 6.164], [3.225, 7.3, 0.547], [3.452, 4.483, 5.452], [1.989, 0.758, 1.816], [5.387, 3.004, 4.389], [4.527, 1.937, 2.026], [1.115, 3.536, 7.638], [10.026, 6.55, 3.382], [3.189, 1.27, 4.437], [3.871, 3.937, 8.016], [7.026, 10.225, 1.238], [3.737, 1.638, 9.785], [9.653, 0.419, 1.371], [7.713, 2.789, 2.213], [0.177, 6.111, 7.555], [9.344, 1.405, 4.494], [5.14, 1.451, 6.383], [0.401, 2.727, 0.448], [4.442, 9.713, 1.836], [8.575, 9.841, 6.44], [4.428, 5.036, 2.574], [10.13, 4.001, 2.552], [5.224, 7.455, 3.855], [0.968, 8.354, 2.301], [6.243, 7.578, 1.505], [0.249, 8.773, 8.039], [8.008, 5.43, 7.799], [7.676, 7.222, 5.66], [6.42, 0.815, 3.559]]}}, "run_times": ["melt and quench on the learned potential PET-MAD-S 1.6 (with VASP's single points, to correct its pressure), 6 runs (96 to 101 atoms): 5,642 to 6,851 s each on 4 vCPUs (AMD EPYC).", "r²SCAN+rVV10 relaxation in VASP, 6 runs (96 to 101 atoms): 237 to 784 s each on 16 vCPUs (AMD EPYC, Intel Xeon).", "r²SCAN response to a field in VASP, 4 runs (96 to 101 atoms): 1,113 to 1,369 s each on 16 vCPUs (AMD EPYC).", "r²SCAN+rVV10 force constants in VASP, 4 runs (96 to 101 atoms): 445 to 787 s each on 16 vCPUs (AMD EPYC, Intel Xeon).", "r²SCAN+rVV10 elastic constants in VASP, 6 runs (96 to 101 atoms): 666 to 999 s each on 16 vCPUs (AMD EPYC, Intel Xeon).", "HSE06 levels in VASP, 4 runs (96 to 101 atoms): 97 to 173 s each on 16 vCPUs (AMD EPYC, Intel Xeon).", "r²SCAN optical spectrum in VASP, 4 runs (96 to 101 atoms): 537 to 789 s each on 16 vCPUs (AMD EPYC, Intel Xeon)."]}